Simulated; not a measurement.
{"property": "core-level binding energies and their shifts (XPS)", "surface": "GaN(10-10), with one F on each top Ga and one H on each top N", "species": "SiMe3Cl (chlorotrimethylsilane), after a reaction on the surface. It is split into C3H9FSi (with F from the slab, with no bond to the surface) and Cl (bonded to the surface's Ga). Within the adsorbate 1 Si–Cl bond opened. Within the slab 1 Ga–F bond opened.", "structure_from": "r²SCAN+rVV10 in our DFT code relaxed it, after a search with a learned potential. That search was for the whole adsorbate and met this product on the way, so other products may lie lower, and the barrier to it wasn't calculated. In that functional it lies at -1.52 eV from the clean slab and the free adsorbate.", "series": ["Core levels of the products of the adsorption of SiMe3Cl on GaN(10-10), changing how the surface is ended"], "slab": "The slab was cut from the bulk crystal, with 4 bilayers and the same ending on its back. That and the lowest 2 bilayers are held. The best arrangements from annealing with the learned potential PET-MAD-S were at most 0.01 eV lower in DFT. Here its cell has 48 Ga, 48 N, 12 F, 21 H, Si, 3 C and Cl in all, on 0.99 nm², which makes 1.01 of the added species per nm².", "definition": "A binding energy is the energy that takes one electron out of that atom's core shell, with the other electrons relaxed and the nuclei held, as in the main line of an X-ray photoelectron spectrum (XPS). It counts from the clean face's vacuum level, with the substrate's own lines held where they are on the clean face, as spectra are aligned in practice. A measured spectrum counts from the sample's Fermi level, and so lies several eV lower, so it's the distances between the lines here, the substrate's included, that compare with one. A shift is this line less the other, so that a positive one is a higher binding energy. Its initial-state part is the change in the depth of the shell's Kohn–Sham level without a hole, and its final-state part is the rest, which is negative where the hole is better screened. Satellites, multiplets and vibrations are left out.", "method": "Plane-wave PAW DFT in VASP 6.6.1, in r²SCAN, HSE06 and PBEsol, all on that one structure, with a cutoff of 450 eV, real-space projectors, Gaussian smearing of 0.05 eV, the Γ point, and the Coulomb kernel cut off across the vacuum. The PAW files are Ga_d, N_GW, F, H, Si_GW, C and Cl_GW. Each energy is the difference of two self-consistent total energies, with and without the hole (ΔSCF). The hole is spherical and has no spin, and the rest of the core is frozen. The runs have no spin. The electron leaves the slab. Our own classical correction turns the thin slab, with a hole in every cell, into a thick solid with one hole. It treats the hole as a charge in a layered dielectric (after Komsa and Pasquarello, Phys. Rev. Lett. 110, 095505, 2013), whose permittivity is the slab's own answer to a field in r²SCAN. With a hole the bands' fillings are held, with few or no empty bands, so VASP's warnings of too few bands and of their order are expected. The energy is minimised until a step gains under 3 meV, or for at most 16 steps (twice, if those still gain over 30), in PBEsol from the ground state's orbitals, and then in each other functional from the last one's. That aims at the state which grows out of the ground state, though where the hole pulls an empty level down, electrons can drift into it. Charges are Bader's, from critic2, and count the hole's own. They're only a rough guide to a shift, since a hole makes its atom's basin swell, and the border between two atoms of one element moves easily. So a species' gain of Bader electrons overstates what the hole draws from the slab, most of all where its atom is bonded to the surface. A bond here is a distance within about 0.4 Å of the sum of two covalent radii. For H that is 0.3 Å, so a line's fragment may be named without an H that bridges to the surface.", "scale": "The calculation gives only differences, so each functional is made to match one measured line of each element, which no shift depends on: Si 2p3/2 at 107.1 eV in SiH4 gas (our estimate from the 107.3 eV that Ozaki et al., 2016 give for Si 2p, which we take for the doublet's centre); Cl 2p3/2 at 207.39 eV in HCl gas (as given by Beach, 1985); C 1s at 290.84 eV in CH4 gas (as given by Wang and Chong, 2025); Ga 2p3/2 at 1116.4 eV from the Fermi level in gallium (as given by the X-Ray Data Booklet), with HSE06 made to match r²SCAN on GaMe3 gas instead; F 1s at 694.31 eV in HF gas (as given by Beach, 1985); N 1s at 405.52 eV in NH3 gas (as given by Jana and Herbert, 2023). ", "known_errors": "Our lab check was on OH, water and small molecules on oxides, half of them on TiO₂. r²SCAN missed 14 measured shifts between two lines of one element in one sample by 0.30 eV on average, or 11% of their mean size (HSE06 by 0.31 eV and PBEsol by 0.29 eV), and by 1.1 at most, and had the right sign in 14 of the 14 of 0.2 eV or more. It missed 4 distances between lines of unlike elements by 0.34 eV on average, or 0.16% (HSE06 by 0.26 eV and PBEsol by 0.53 eV), and by 0.5 at most. That met our own marks. It had no case like this one, with such a species on this sort of substrate, so these values' errors may be larger. The scale of Ga is set in a metallic crystal, and carries over to other materials less well. On such scales r²SCAN's binding energies of gases were off from measurements by -0.1 to +0.1 eV for Sn, -1.2 to -0.3 eV for Ti, -1.1 to -0.3 eV for Cr, +0.3 to +0.4 eV for Fe and +0.2 to +0.9 eV for Co (at most 0.3%), and no other element was tested. A distance between such a line and another element's has that error too, and shifts between like compounds should be surer. On the molecules by which we chose the PAW files, r²SCAN's shifts differed on average from those of all-electron PySCF, whose whole core relaxes, by 0.18 eV for Si (7%; 6 molecules; 0.11 eV in the final-state part alone), 0.09 eV for Cl (3%; 7 molecules; 0.03 eV in the final-state part alone), 0.05 eV for C (1%; 10 molecules; 0.03 eV in the final-state part alone), 0.04 eV for Ga (2%; 4 molecules; 0.29 eV in the final-state part alone), 0.03 eV for F (3%; 8 molecules; 0.01 eV in the final-state part alone) and 0.04 eV for N (1%; 8 molecules; 0.02 eV in the final-state part alone). In tests on a few insulators and semiconductors, a line moved by 0.03 eV on average and 0.16 at most with the holes twice as far apart, at the same coverage (21 holes, in PBEsol); by 0.03 eV on average and 0.10 at most with a thicker slab (9 holes, in PBEsol); by 0.01 eV on average and 0.08 at most with a finer k-mesh (15 holes, in PBEsol); by 0.03 eV on average and 0.13 at most with a cutoff of 600 eV and exact projectors (9 holes, in r²SCAN). Between our thin slabs of one compound, the distance of the substrate's own lines from each other varies by up to about 0.4 eV (0.7 in SrTiO₃). No shift of a surface species from a free molecule was checked against measurements, and such a one also has the error of the face's vacuum level. The lines are for this coverage, and include the field of the species in the other cells. In three PBEsol tests outside metals, a quarter of the coverage moved a line by 0.14 to 0.37 eV, or 14 to 27% of the species' change to the vacuum level. A line also depends on its structure: bonds 0.02 Å shorter moved one molecule's Hf 4f by 0.22 eV.", "substrate": {"about": "Its own lines are of a hole on one atom near the clean slab's middle, which is only 6 Å under its outermost atoms, moved by their initial-state shifts to the mean of that element's atoms there.", "binding_energy_eV": {"Ga 2p3/2": {"r²SCAN": 1123.67, "HSE06": 1123.79, "PBEsol": 1123.42}, "N 1s": {"r²SCAN": 403.72, "HSE06": 403.88, "PBEsol": 403.84}}, "electronic_permittivity_in_the_slab's_middle_in_r²SCAN": 5.3, "change_of_the_vacuum_level_from_the_clean_face's_in_r²SCAN_eV": -0.83}, "lines": [{"line": "Si 2p3/2", "atom": "Si1", "which_is": "Si in C3H9Si, bonded to 3 C, and to F of the surface", "atoms_like_it_with_itself": 1, "bond_lengths_ang": {"C": [1.85, 1.85, 1.86], "surface F": [1.64]}, "height_over_the_clean_face's_outermost_heavy_atom_ang": 2.2, "binding_energy_eV": {"r²SCAN": 107.0, "HSE06": 107.07, "PBEsol": 106.9}, "shifts": [{"from": "free SiMe3Cl's Si bonded to 3 C and Cl", "eV": {"r²SCAN": 0.09, "HSE06": 0.12, "PBEsol": 0.01}, "initial-state_part_in_r²SCAN_eV": 0.76, "final-state_part_in_r²SCAN_eV": -0.67}], "in_r²SCAN": {"bader_charge_without_and_with_the_hole_e": [2.9, 2.17], "species'_gain_of_bader_electrons_with_the_hole": 0.19, "correction_for_the_hole's_images_already_included_eV": 4.12}}, {"line": "Cl 2p3/2", "atom": "Cl2", "which_is": "Cl, bonded to Ga of the surface", "atoms_like_it_with_itself": 1, "bond_lengths_ang": {"surface Ga": [2.16]}, "hydrogen_bonds": ["accepted from N, 2.60 Å from the H"], "height_over_the_clean_face's_outermost_heavy_atom_ang": 0.5, "binding_energy_eV": {"r²SCAN": 205.02, "HSE06": 205.06, "PBEsol": 204.97}, "shifts": [{"from": "free SiMe3Cl's Cl bonded to Si", "eV": {"r²SCAN": -0.3, "HSE06": -0.24, "PBEsol": -0.35}, "initial-state_part_in_r²SCAN_eV": 1.3, "final-state_part_in_r²SCAN_eV": -1.6}], "in_r²SCAN": {"bader_charge_without_and_with_the_hole_e": [-0.59, 0.1], "species'_gain_of_bader_electrons_with_the_hole": 0.27, "correction_for_the_hole's_images_already_included_eV": 3.61}}, {"line": "C 1s", "atom": "C3", "which_is": "C in C3H9Si, bonded to 3 H and Si", "atoms_like_it_with_itself": 3, "bond_lengths_ang": {"H": [1.09, 1.09, 1.09], "Si": [1.85]}, "height_over_the_clean_face's_outermost_heavy_atom_ang": 3.1, "binding_energy_eV": {"r²SCAN": 289.89, "HSE06": 289.95, "PBEsol": 289.89}, "shifts": [{"from": "free SiMe3Cl's C bonded to 3 H and Si", "eV": {"r²SCAN": -0.26, "HSE06": -0.21, "PBEsol": -0.3}, "initial-state_part_in_r²SCAN_eV": 0.56, "final-state_part_in_r²SCAN_eV": -0.82}], "in_r²SCAN": {"bader_charge_without_and_with_the_hole_e": [-0.76, -1.42], "species'_gain_of_bader_electrons_with_the_hole": 0.11, "range_of_the_like_atoms'_initial-state_shifts_from_this_one_eV": [-0.04, 0.12], "correction_for_the_hole's_images_already_included_eV": 4.23}}, {"line": "Ga 2p3/2", "atom": "Ga4", "which_is": "surface Ga bonded to 3 N, and to Cl of the species", "atoms_like_it_with_itself": 1, "bond_lengths_ang": {"N": [1.94, 1.95, 1.95], "species Cl": [2.16]}, "height_over_the_clean_face's_outermost_heavy_atom_ang": -1.6, "binding_energy_eV": {"r²SCAN": 1124.01, "HSE06": 1124.13, "PBEsol": 1123.75}, "shifts": [{"from": "the substrate's own line", "eV": {"r²SCAN": 0.34, "HSE06": 0.34, "PBEsol": 0.33}, "initial-state_part_in_r²SCAN_eV": 0.06, "final-state_part_in_r²SCAN_eV": 0.28}], "in_r²SCAN": {"bader_charge_without_and_with_the_hole_e": [1.62, 1.94], "correction_for_the_hole's_images_already_included_eV": 3.41}}, {"line": "F 1s", "atom": "F5", "which_is": "surface F bonded to Si of the species", "atoms_like_it_with_itself": 1, "bond_lengths_ang": {"species Si": [1.64]}, "hydrogen_bonds": ["accepted from N, 2.12 Å from the H"], "height_over_the_clean_face's_outermost_heavy_atom_ang": 0.7, "binding_energy_eV": {"r²SCAN": 691.79, "HSE06": 691.73, "PBEsol": 691.67}, "in_r²SCAN": {"bader_charge_without_and_with_the_hole_e": [-0.87, -0.05], "correction_for_the_hole's_images_already_included_eV": 3.9}}], "agreement_of_the_functionals": {"shifts_whose_sign_they_agree_on": 3, "shifts_whose_sign_they_disagree_on": 0, "other_shifts_within_0.1_eV_of_zero_in_one_or_more": 1, "their_mean_span": "0.08 eV, or 34% of the shifts' mean size"}, "clean_face's_top_atoms'_binding_energies_in_r²SCAN_eV": ["F bonded to Ga, 0.0 Å deep: 690.48", "Ga bonded to F and 3 N, 1.6 Å deep: 1123.90", "Ga bonded to 4 N, 2.5 Å deep: 1123.97"], "structure": {"about": "In Å, with z along the outward normal. The atoms with lines are numbered, and the rest of the species and the slab's nearest atoms follow.", "cell_ang": [[10.845, 0.0, 0.0], [-4.937, 9.095, 0.0], [0.0, 0.0, 27.0]], "atoms": ["Si1 0.00 0.00 0.00", "Cl2 -3.67 1.36 -1.65", "C3 -1.19 1.05 0.95", "Ga4 -3.92 1.92 -3.72", "F5 -0.74 -0.36 -1.42", "H -0.77 1.32 1.92", "H -1.41 1.97 0.41", "H -2.13 0.53 1.14", "C 1.53 0.96 -0.44", "H 2.05 1.26 0.47", "H 2.24 0.35 -1.02", "H 1.28 1.88 -0.98", "C 0.36 -1.62 0.81", "H 1.03 -2.22 0.18", "H 0.83 -1.48 1.78", "H -0.56 -2.19 0.96", "N -4.84 3.63 -3.79", "N -5.01 0.61 -4.66", "N -2.23 2.12 -4.66", "H 0.24 0.87 -2.83", "H -2.48 -0.64 -2.80", "H -5.02 3.96 -2.84", "F -0.73 2.82 -2.14", "F 1.75 -1.84 -2.19", "F -6.43 -0.32 -2.16", "H -7.81 2.42 -2.81", "F -8.83 4.28 -2.15", "N 0.44 0.59 -3.80", "N -2.37 -0.95 -3.77", "F -1.08 -3.35 -2.17", "Ga -4.09 -1.09 -4.63", "Ga -1.30 0.42 -4.64", "Ga -6.71 0.39 -3.76", "Ga -1.12 3.42 -3.76", "Ga -5.32 1.17 -6.50", "Ga -2.53 2.68 -6.50", "Ga -6.57 3.47 -4.65", "Ga -3.77 4.98 -4.65", "Ga 1.35 -1.12 -3.77", "Ga -1.44 -2.64 -3.75"]}, "run_times": ["the ground state of a slab in VASP, in PBEsol and then r²SCAN and then HSE06, with its answer to a field (134 atoms): 2,201 s on 16 vCPUs (AMD EPYC).", "a core hole of a slab in VASP, in PBEsol and then r²SCAN and then HSE06, 5 runs (134 atoms): 1,179 to 1,631 s each on 16 vCPUs (AMD EPYC, Intel Xeon)."]}